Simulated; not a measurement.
{"material": "amorphous Mo₇₉W₂₁", "nominal_atomic_percent": {"Mo": 79.0, "W": 21.0}, "how_its_cells_were_made": "The learned potential PET-MAD-S 1.6 cooled 6 melts of about 100 atoms (starting temperature 2300 to 2700 K) at 19 to 64 K/ps, with its pressure corrected to DFT's, to 45% of their starting temperature, and then to 300 K in a few ps. VASP, in r²SCAN at one k-point, without spin, then relaxed each glass's atoms and volume at 0 K. So fast a quench leaves more disorder than a real glass has, and the composition may really crystallise or unmix.", "cell": "Number 5 of 5. One cell's values scatter about the glass's.", "atoms_in_the_cell": {"Mo": 79, "W": 21}, "structure": {"method": "A learned potential's quench, relaxed in r²SCAN by VASP.", "cubic_cell_side_angstrom": 11.736, "positions_angstrom": {"Mo": [[9.3, 5.91, 6.52], [6.33, 2.07, 8.28], [3.57, 2.01, 7.34], [8.43, 7.56, 4.06], [1.2, 8.26, 0.89], [7.39, 6.4, 8.6], [9.72, 9.72, 7.81], [9.36, 1.15, 8.18], [10.09, 10.43, 3.49], [0.72, 6.7, 5.96], [2.57, 10.9, 7.56], [6.2, 2.45, 0.02], [0.72, 3.8, 4.59], [3.38, 2.23, 4.3], [3.83, 8.61, 8.86], [8.09, 3.8, 7.48], [6.32, 1.6, 3.25], [2.77, 4.81, 2.87], [8.47, 7.86, 1.23], [11.29, 0.89, 1.72], [7.48, 9.91, 0.08], [2.84, 4.21, 5.91], [7.62, 10.47, 2.62], [8.58, 0.8, 0.9], [2.36, 6.18, 7.81], [4.93, 4.57, 7.65], [6.69, 5.84, 5.68], [6.75, 6.18, 2.56], [4.17, 2.92, 10.17], [0.42, 4.99, 10.19], [6.7, 0.3, 10.25], [5.72, 8.74, 1.83], [3.75, 0.6, 11.35], [10.93, 0.9, 10.85], [2.18, 3.68, 8.73], [3.9, 2.66, 1.41], [2.93, 8.46, 6.11], [10.85, 7.95, 2.63], [4.05, 6.33, 5.01], [8.19, 4.25, 4.39], [9.58, 5.03, 9.44], [3.17, 9.16, 3.69], [11.35, 9.36, 10.33], [2.62, 0.54, 2.32], [8.98, 8.07, 10.24], [1.09, 11.21, 0.21], [4.98, 11.0, 3.71], [5.17, 4.97, 0.62], [0.89, 10.26, 2.83], [0.41, 5.35, 1.72], [9.41, 5.62, 2.11], [10.42, 3.6, 0.25], [11.64, 4.52, 7.21], [8.08, 5.29, 11.67], [5.01, 9.83, 10.98], [8.91, 1.14, 3.51], [11.68, 11.36, 8.47], [0.9, 1.53, 6.71], [10.14, 2.86, 5.76], [5.27, 4.25, 3.39], [10.3, 9.96, 0.82], [5.2, 7.28, 7.29], [1.3, 2.84, 2.19], [10.92, 7.03, 8.49], [10.72, 5.75, 4.33], [1.29, 2.53, 11.43], [1.42, 7.23, 3.62], [5.15, 9.91, 6.59], [10.31, 8.43, 5.66], [3.33, 9.95, 1.25], [5.75, 3.24, 5.68], [6.3, 7.25, 11.06], [3.71, 7.58, 11.62], [4.01, 6.91, 2.31], [5.64, 0.02, 1.23], [2.69, 11.59, 5.11], [7.86, 1.6, 5.8], [2.32, 9.99, 10.23], [4.64, 11.6, 8.83]], "W": [[0.22, 1.05, 4.21], [7.69, 10.47, 5.14], [5.35, 0.63, 5.94], [9.08, 10.99, 10.06], [10.12, 11.64, 5.91], [2.59, 5.02, 0.08], [0.89, 8.82, 7.92], [4.15, 5.83, 9.68], [6.54, 4.37, 9.86], [1.94, 1.02, 9.46], [11.21, 2.71, 9.0], [7.7, 3.41, 1.85], [6.72, 9.24, 9.08], [5.75, 8.36, 4.52], [0.61, 10.05, 5.54], [1.55, 7.29, 10.11], [10.37, 3.23, 2.94], [10.75, 6.77, 11.59], [7.71, 8.34, 6.76], [7.4, 11.26, 7.6], [8.61, 2.52, 10.39]]}}, "density": {"method": "The volume that VASP's r²SCAN gave after the learned potential's quench.", "known_error": "Against 31 measured amorphous metals it was 3% high on average, and its root-mean-square error in a change was 9%.", "g_per_cm3": 11.8}, "resistivity": {"method": "Calculated by the Kubo–Greenwood formula, in r²SCAN without spin, by our plane-wave PAW DFT code, at 500 eV on a shifted 3×3×3 mesh. The formula's delta function is broadened to a half-width of 0.1 eV at 1/e of its height. The conductivity is averaged over the axes. The structure is VASP's relaxed one, with no thermal motion, so the temperature enters only by the Fermi function. Spin–orbit coupling, localisation beyond the cell, and a real sample's impurities, voids and surfaces are left out.", "known_error": "It narrowly missed our bar on 93 measured amorphous metals with under 40% of Mn, Fe and Co. It was about 10% low on average, and the root-mean-square error of the logarithm was 26% (32% among films), against 53% for one constant. By a split made afterwards, the 71 that are based on transition metals give 21% against 28%, with 83% of clearly different pairs in the right order, where our bar is 85%. All ten that measure over 300 µΩ cm came out at 0.4 to 0.7 of that. Only one of the 93 held nitrogen, and none was a boride or phosphide of an early transition metal.", "at_300_k_microohm_cm": 104.0, "at_other_broadenings_microohm_cm": {"0.05 eV": 108.0, "0.2 eV": 101.0, "0.4 eV": 101.0}, "notes_on_the_results": {"cautions": ["Among the checked alloys that were calculated at 100 to 200 µΩ cm, one constant did as well as this method (22%), so a small difference from another such alloy may not be real."]}}, "density_of_states": {"method": "Our sums over the same levels, in r²SCAN without spin, by our plane-wave PAW DFT code, each broadened by exp(−x²/s²) with s = 0.15 eV, and counting both spins.", "known_error": "It wasn't checked against measurements. A measured Sommerfeld coefficient is larger than the bare one, by the electrons' coupling to vibrations and spins.", "at_the_fermi_level_per_ev_and_atom": 0.83}, "run_times": ["r²SCAN ground state and Kubo–Greenwood sums in our DFT code (100 atoms): 300 s on 16 vCPUs (AMD EPYC)."]}